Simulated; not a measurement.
{"formula": "TaRuCu2", "space_group": "I4/mmm", "property": "Mössbauer parameters", "of": {"nucleus": "99Ru"}, "method": {"name": "r²SCAN", "program": "dft", "known_error": "In our tests its isomer shifts missed 11 measured ones by 0.06 mm/s on average, of a range of 1.9."}, "notes": ["The parameters are for atoms at rest. Velocities are for the γ ray of 89.4 keV. The coupling is eQVzz, for the excited level's tabulated quadrupole moment Q of +231 mb (Stone, IAEA, INDC(NDS)-0833, 2021).", "The isomer shift is against Ru metal, from the density at the nucleus by a straight line that is fitted to the measured shifts of 11 sites. Four of those are complex ions, which we calculated in salts of our own choice. We haven't compared this nucleus's calculated couplings with measured ones.", "Spin–orbit coupling is left out, which can move the gradients at and beside Ta. In our tests it moved some heavy elements' by next to nothing, and Bi's in Bi₂Se₃ by over half."], "values": {"sites": {"Ru": {"isomer_shift_mm_per_s": -0.08, "quadrupole_coupling_mm_per_s": -0.95, "Vzz_1e21_V_per_m2": -12.3, "asymmetry": 0, "Vzz_axis": "along c"}}}, "structure": {"cell": {"a": 3.636, "c": 8.185}, "sites": [["Ta", "2a", 0, 0, 0], ["Ru", "2b", 0, 0, 0.5], ["Cu", "4d", 0, 0.5, 0.25]], "relaxed_in": "r²SCAN", "starting_structure": "a calculated one from the Alexandria database"}, "ground_state": {"method": "r²SCAN", "program": "dft", "energy_above_hull_meV_per_atom": 100, "magnetic_order": "none"}, "notes_on_the_results": {"notes": ["By Löwdin's projections, Ru's d orbitals hold 7.57 electrons, and dxy + dx²−y² − (dxz + dyz)/2 − dz² is −0.09, with z along the axis of Vzz. These counts move charge from anions to cations, so they compare only between sites with like neighbours, and to about 0.03 electron. A positive imbalance makes Vzz more positive, but uneven p orbitals, which aren't counted, often outweigh it."]}, "run_times": {"this_property": ["r²SCAN single point with electric field gradients (4 atoms, 21,296 k-points): 38 s on 16 vCPUs (Intel Xeon).", "r²SCAN single point with electric field gradients (4 atoms, 7,776 k-points): 53 s on 4 vCPUs (Intel Xeon).", "r²SCAN single point (4 atoms, 3,888 k-points): 15 s on 4 vCPUs (AMD EPYC).", "Together these used 15 vCPU-minutes."]}}